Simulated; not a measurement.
{"formula": "Rb2PdCl6", "space_group": "Fm-3m", "property": "band gap under pressure", "method": {"name": "r²SCAN+rVV10, from cells of slightly less and more volume with the shape and atoms relaxed, at 0 K", "program": "dft", "known_error": "In our tests of r²SCAN on nine mostly stiff crystals without moments, the gap's dE/d ln V was on average 1.0 eV from the measured one and its dE/dP 7 meV per GPa, though a soft crystal's error per GPa can be many times that."}, "notes": ["The remaining notes are on the crystal's structure and ground state.", "In our tests on compounds of Rh, Ir, Pd, Pt or Au with oxygen or a halogen, the gap in r²SCAN+rVV10 was typically 30 to 50% narrower than HSE06's, which may itself be too wide."], "structure": {"cell": {"a": 9.789}, "sites": [["Rb", "8c", 0.25, 0.25, 0.25], ["Pd", "4a", 0, 0, 0], ["Cl", "24e", 0.238, 0, 0]], "relaxed_in": "r²SCAN+rVV10", "starting_structure": "a calculated one from the Materials Project"}, "values": {"gap_slope_with_pressure_meV_per_GPa": -91.9, "gap_slope_with_log_volume_eV": 1.82, "least_direct_gap_slope_with_log_volume_eV": 1.76, "hydrostatic_bulk_modulus_GPa": 19.8}, "ground_state": {"method": "r²SCAN+rVV10", "program": "dft", "energy_above_hull_meV_per_atom": 0, "band_gap_eV": 1.32, "magnetic_order": "none"}, "notes_on_the_results": {"notes": ["With 2% less and more volume (steps of 0.02 in ln V), and the shape and atoms relaxed, the pressure changes by +0.43 and −0.37 GPa, which is a bulk modulus of 19.8 GPa.", "The r²SCAN+rVV10 gap changes by −36 meV when squeezed and by +37 meV when stretched, so dE/d ln V is 1.82 eV and dE/dP is −91.9 meV per GPa.", "The least direct gap changes by −35 meV when squeezed and by +35 meV when stretched, so its dE/d ln V is 1.76 eV and its dE/dP is −88.5 meV per GPa."]}, "run_times": {"this_property": ["r²SCAN+rVV10 relaxation in a fixed cell, 3 runs (9 atoms, 6×6×6 k-mesh): from 6 s (2 steps) to 8 s (3 steps) on 16 vCPUs (AMD EPYC), summing to 21 s.", "r²SCAN+rVV10 single point with band energies, 3 runs (9 atoms, 4×4×4 k-mesh, bands at 22 k-points): 8 s each on 4 vCPUs (AMD EPYC), summing to 24 s.", "Together these used 7.2 vCPU-minutes."]}}